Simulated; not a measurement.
{"fragment": "NiCp(NO)", "formula": "NiC5H5NO", "abbreviations": {"Cp": "cyclopentadienyl, C5H5"}, "face": "δ-Ni₂Si(100)", "about": "Part of a network of reactions for the thermal atomic layer deposition of Ni2Si on itself. The slab was cut from the crystal at rev-vdW-DF2's lattice (a = 5.016, b = 3.715, c = 7.040 Å), and is 6.9 Å thick, with its lowest 44% of atoms held and Ni outermost. In rev-vdW-DF2 it had the lowest surface energy, by only 1 to 3%, of 57 endings of 9 low-index faces that aren't polar, each in its smallest cell, at chemical potentials midway between those of the film's equilibria with its two neighbouring solids. In rev-vdW-DF2's tests of this slab with Cl, CO and an adatom, a finer k-mesh than the energies' moved an energy of adsorption by up to 0.007 eV (0.5%), a wider cell (where the site was the same) by 0.009 eV (0.7%), and more held layers by 0.07 eV (5.0%), where the percentages are of those energies' mean size. The film is taken to be this form of the crystal, though it may grow in another, or be amorphous.", "method": "Plane-wave PAW DFT. rev-vdW-DF2 made the structures and vibrations, from starts that learned potentials proposed, and r²SCAN+rVV10, optB88-vdW and RPBE are single points on those structures. optB88-vdW is close kin to rev-vdW-DF2, so their agreement shows little, and RPBE has no dispersion, so it binds large fragments too weakly. A star marks what is adsorbed. Each fragment is alone in its cell on a clean face, where a film that grows is crowded and rough. Energies are electronic, with no zero-point energy unless they say so. The slab is Ni48Si24, with its lowest 32 atoms held, in a cell of 1.05 nm² by 22.5 Å, with a dipole correction. Its k-mesh is 2×2 shifted for structures and 3×3 for energies, which are extrapolated from a Gaussian smearing of 0.2 eV. Each energy had a search for lower electronic states. rev-vdW-DF2's also tested for a magnet, and the other methods have spin only where it found one. Free molecules and solids were relaxed in rev-vdW-DF2 too, in cells and meshes of their own, and each method has one cutoff for them and the slab. Atoms count as bonded within 1.22 times the sum of their covalent radii plus 0.1 Å, and hollows of different stacking aren't told apart. Wavenumbers are with the slab held still, so by the reduced mass the stretch of a bond to one of its atoms is too low, by up to about half where that atom is much the lighter.", "search": "The learned potential PET-MAD relaxed 64 starts, which were made by bringing the free molecule down onto the face, and as that could put its centre on the slab, 48 more that were docked. It then tried 32 changes to the lowest. Another learned potential relaxed 96 more starts. DFT relaxed 5 of the proposed structures.", "known_errors": ["Against 9 binding energies of H, O and small molecules on Ru, Rh and Ir, derived from measurements, the mean absolute error was 0.33 eV (29% of the mean size) in rev-vdW-DF2, 0.49 (43%) in r²SCAN+rVV10, 0.33 (29%) in optB88-vdW and 0.29 (25%) in RPBE. In rev-vdW-DF2, all of them were too strong. RPBE's error is mostly that of NH₃ and two alkanes, which it binds too weakly or not at all. In rev-vdW-DF2, 7 differences between them of over 0.2 eV (0.61 on average) were 25% off, and 100% had the right sign. So rev-vdW-DF2 missed our pass mark (0.2 eV and 25%, with differences under 50% off and 85% right in sign). Trends between faces are barely tested. No measured case had a halogen, a precursor or a large ligand, or was on Mo or a compound.", "In all 26 whole reactions that were checked against tabulated enthalpies (of metal halides, carbonyls and RuO₄), all four methods put the way from the gaseous precursor to the film too far uphill, by a mean 1.6 to 1.9 eV a molecule (47% to 57% of the mean size). Their spread doesn't show this error, and how it's shared among the steps is unknown.", "A random 75 early fragments were searched again, about three times as hard and from another seed. In rev-vdW-DF2 that found a state over 0.1 eV lower (3% of a mean formation energy) in 6 of them, by at most 0.8 eV. The larger ones among them had had about 50 to 65 starts on PET-MAD, where later ones have 112."], "first_starts_that_became_something_else_on_PET-MAD": {"Ni(NO)* + (Cp)*": 1}, "adsorption_energy_eV": {"reaction": "NiCp(NO)(g) → NiCp(NO)*", "rev-vdW-DF2": -2.93, "r²SCAN+rVV10": -3.27, "optB88-vdW": -2.87, "RPBE": -1.34, "range": "1.93 eV, 74% of their mean size (0.40 eV without RPBE)", "signs": "agree"}, "formation_energy_eV": {"reaction": "Ni(solid) + 5 CH4(g) + NH3(g) + H2O(g) → NiCp(NO)* + 10 H2(g)", "rev-vdW-DF2": 6.25, "r²SCAN+rVV10": 7.12, "optB88-vdW": 6.26, "RPBE": 8.26, "range": "2.01 eV, 29% of their mean size (0.87 eV without RPBE)", "signs": "agree"}, "desorption": {"about": "Whole, by detailed balance with an ideal gas, assuming that every collision sticks with no barrier, on 15 sites a nm². It may react sooner. The adsorbate's atoms vibrate harmonically on a rigid slab, with imaginary modes and those under 50 cm⁻¹ raised to that, which understates the entropy of what is loosely bound.", "°C": [200, 300, 400], "rev-vdW-DF2_zero_point_change_on_adsorbing_eV": -0.05, "free_energy_of_adsorption_at_10_Pa_eV": {"rev-vdW-DF2": [-1.61, -1.34, -1.06], "r²SCAN+rVV10": [-1.95, -1.67, -1.4], "optB88-vdW": [-1.55, -1.27, -1.0], "RPBE": [-0.02, 0.26, 0.53]}, "log10_rate_constant_per_s": {"rev-vdW-DF2": [-13.4, -8.0, -4.2], "r²SCAN+rVV10": [-16.9, -10.9, -6.7], "optB88-vdW": [-12.7, -7.4, -3.8], "RPBE": [3.6, 6.0, 7.7], "range": [20.5, 16.9, 14.4], "range_without_RPBE": [4.2, 3.5, 2.9]}}, "in_rev-vdW-DF2": {"bonded": "Ni to 3 Ni and 2 Si; C to 1 Ni (×4); N to 1 Ni", "bonds_to_the_slab_Å": {"Ni1–Si(s)": [2.32, 2.36], "Ni1–Ni(s)": [2.53, 2.54, 2.62], "C2–Ni(s)": [2.14], "C4–Ni(s)": [2.14], "C6–Ni(s)": [2.12], "C10–Ni(s)": [2.18], "N12–Ni(s)": [1.83]}, "own_bonds_Å": {"C2–C4": 1.48, "C4–C6": 1.42, "Ni1–C8": 2.03, "C6–C8": 1.48, "C2–C10": 1.41, "C8–C10": 1.48, "Ni1–N12": 1.84, "N12–O13": 1.2}, "bader_charge_e": -0.52, "bader_charges_e": {"Ni1": 0.23, "C2": -0.12, "C4": -0.12, "C6": -0.12, "C8": -0.13, "C10": -0.12, "N12": -0.05, "O13": -0.4}, "work_function_eV": {"clean": 4.95, "with_it": 4.57}, "d_band_centre_of_the_bonded_atoms_when_clean_eV": -1.57, "largest_move_of_a_slab_atom_Å": 0.53, "wavenumbers_cm-1": "57 91 122 135 146 166 192 227 255 305 326 342 407 509 571 620 716 725 765 768 775 851 864 925 966 978 1036 1049 1224 1255 1301 1349 1391 1570 3014 3079 3088 3096 3103", "poses_and_their_eV_above_it_on_the_structures_mesh": [["Ni to 3 Ni and 2 Si; C to 1 Ni (×4); N to 1 Ni", 0.0], ["Ni to 3 Ni and 1 Si; C to 1 Ni (×3); N to 1 Ni", 0.31]], "structure_Å": "Ni1 0.00 0.00 0.54; C2 1.89 2.92 1.89; H3 2.03 3.97 2.16; C4 3.00 1.95 1.88; H5 4.03 2.23 2.12; C6 2.45 0.65 2.04; H7 3.00 -0.22 2.41; C8 0.98 0.76 2.14; H9 0.49 0.17 2.93; C10 0.68 2.20 2.08; H11 -0.25 2.63 2.44; N12 -1.58 -0.33 1.44; O13 -1.89 -0.58 2.56; Ni(s) -0.52 -0.55 -1.89; Ni(s) 1.26 1.19 -1.43; Si(s) -0.91 1.69 -0.76; Si(s) 1.81 -0.94 -0.65; Ni(s) -2.43 -0.08 -0.16; Ni(s) 0.73 3.15 0.11; Ni(s) 3.26 0.80 0.09"}, "notes_on_the_results": {"doubts": ["It has a ring that lies on the slab, and holds its Ni by only one carbon, so it's well on the way to splitting."]}, "run_times": ["a search for a fragment's poses with the learned potential PET-MAD (85 atoms): 647 s on 16 vCPUs (AMD EPYC).", "relaxations with a learned potential, and not DFT (85 atoms): 21 s on one shared H100.", "rev-vdW-DF2 relaxation of a slab, 6 runs (72 to 85 atoms): 23 to 149 s each on 16 vCPUs (AMD EPYC).", "rev-vdW-DF2 single point on a slab, with a search for lower electronic states, 3 runs (72 to 85 atoms): 21 to 208 s each on 16 vCPUs (AMD EPYC).", "r²SCAN+rVV10 single point on a slab, with a search for lower electronic states, 2 runs (72 to 85 atoms): 89 to 162 s each on 16 vCPUs (AMD EPYC).", "optB88-vdW single point on a slab, with a search for lower electronic states, 2 runs (72 to 85 atoms): 32 to 51 s each on 16 vCPUs (AMD EPYC).", "RPBE single point on a slab, with a search for lower electronic states, 2 runs (72 to 85 atoms): 26 to 35 s each on 16 vCPUs (AMD EPYC).", "rev-vdW-DF2 force constants of an adsorbate by finite differences in the DFT code, 3 runs (85 atoms): 271 to 372 s each on 16 vCPUs (AMD EPYC)."]}